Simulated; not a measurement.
{"formula": "CsHf2(AsO4)3", "space_group": "R-3c", "property": "elastic stiffness", "method": {"name": "r²SCAN, from the stresses under strains of about 1% with the atoms relaxed, at 0 K", "program": "dft", "known_error": "In our tests of r²SCAN on semiconductors and insulators without moments, the bulk modulus was typically 6% from the measured one (167 crystals), and the shear modulus 4%, mostly too high (57)."}, "notes": ["The constants are the independent ones, in Voigt's notation, with x along a and y in the plane of a and b.", "The first three moduli are a polycrystal's, as Hill's means of Reuss's and Voigt's bounds, and they give the sound speeds and the Debye temperature. The hydrostatic bulk modulus is a single crystal's, in the limit of zero pressure. The minimum conductivity is Cahill's estimate of what vibrations alone would carry in the same solid fully disordered, at high temperature, and isn't the crystal's.", "An elastically stable crystal can still have unstable vibrations.", "The values leave out spin–orbit coupling.", "The remaining notes are on the crystal's structure and ground state.", "The gap in r²SCAN is typically 20 to 30% too narrow, by our tests."], "structure": {"cell": {"a": 8.869, "c": 25.742}, "sites": [["Cs", "6b", 0, 0, 0], ["Hf", "12c", 0, 0, 0.1514], ["As", "18e", 0.2763, 0, 0.25], ["O", "36f", 0.0317, 0.1993, 0.8964], ["O", "36f", 0.0751, 0.2136, 0.1995]], "relaxed_in": "r²SCAN", "starting_structure": "a calculated one from the Materials Cloud three-dimensional crystals database, as copied in the data set Massive Atomic Diversity"}, "values": {"bulk_modulus_GPa": 94.3, "shear_modulus_GPa": 44.6, "young_modulus_GPa": 115, "poisson_ratio": 0.3, "elastically_stable": true, "elastic_constants_GPa": {"C11": 122, "C12": 55.1, "C13": 89.2, "C33": 191, "C44": 74.0, "C14": -12.4}, "density_g_per_cm3": 5.15, "hydrostatic_bulk_modulus_GPa": 88.4, "bulk_modulus_bounds_GPa": [88.4, 100], "shear_modulus_bounds_GPa": [39.5, 49.6], "universal_anisotropy_index": 1.4, "bulk_over_shear_modulus": 2.12, "young_moduli_along_x_y_z_GPa": [74.9, 74.9, 101], "linear_compressibilities_along_x_y_z_per_TPa": [5.7, 5.7, -0.09], "longitudinal_sound_speed_km_per_s": 5.46, "transverse_sound_speed_km_per_s": 2.94, "mean_sound_speed_km_per_s": 3.28, "debye_temperature_K": 386, "minimum_lattice_thermal_conductivity_W_per_m_K": 0.98}, "ground_state": {"method": "r²SCAN", "program": "dft", "energy_above_hull_meV_per_atom": 0, "magnetic_order": "none"}, "run_times": {"this_property": ["r²SCAN relaxation in a fixed cell for the elastic constants, 3 runs (36 atoms, 50 k-points): from 32 s (5 steps) to 84 s (6 steps) on 16 vCPUs, summing to 2.5 min.", "r²SCAN relaxation in a fixed cell for the elastic constants, 2 runs (36 atoms, 50 k-points): 65 s (1 step) and 94 s (5 steps) on 4 vCPUs.", "Together these used 51 vCPU-minutes."]}}